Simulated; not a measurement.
{"formula": "Sc5Mn", "space_group": "C2/m", "property": "magnetic ground state among collinear orders", "method": {"name": "r²SCAN", "program": "dft", "known_error": "On metals of V to Ni other than oxides and halides in our tests, it told rightly whether a magnet has a net moment or is an antiferromagnet in 82 of 96, made strong magnets' net moments 14% too large on average, and gave moments to 13 of 22 that have no magnetic order. Its competing phases and elements may have used any of our builds. Put on one zero, their energies agreed within 0.13 meV per atom in nine of ten, but about one magnetic run in fifty ended in another state."}, "notes": ["The moments are spins alone, and a site's is that within a sphere whose radius is about 0.4 of its atom's shortest bond.", "A label such as Sc2 counts that element's sites, in the structure's order.", "Plain r²SCAN's moments in the antiferromagnetic metals that we tested were about right where the measured ones are large, but 1 to 2 μB too high where those are about 2 μB or less. Plain r²SCAN also gives moments, small or large, to many metals that have no magnetic order."], "caution": "Some of these results are doubtful; see the notes after them.", "values": {"magnetic_order": "antiferromagnetic", "kind_of_order_is_decided_in_this_method": true, "net_moment_μB_per_formula_unit": 0.0, "site_moments_μB": {"Sc2": [0.38, -0.38], "Sc3": [0.3, -0.3], "Mn": [3.97, -3.97]}, "list_of_orders": [{"order": "the ground state's order (spins opposed in none of the Mn–Mn pairs at 3.50 Å, all at 5.95 Å and all at 7.46 Å)", "energy_meV_per_magnetic_atom": -72}, {"order": "spins opposed in none of the Mn–Mn pairs at 3.50 Å, all at 5.95 Å and half at 7.46 Å", "energy_meV_per_magnetic_atom": -45}, {"order": "spins opposed in none of the Mn–Mn pairs at 3.50 Å, all at 5.95 Å and none at 7.46 Å", "energy_meV_per_magnetic_atom": -10.8}, {"order": "parallel spins", "energy_meV_per_magnetic_atom": 0}, {"order": "spins opposed in all of the Mn–Mn pairs at 3.50 Å, half at 5.95 Å and none at 7.46 Å", "energy_meV_per_magnetic_atom": 119}]}, "structure": {"cell": {"a": 11.254, "b": 3.49, "c": 7.518, "beta": 110.18}, "sites": [["Sc", "2a", 0, 0, 0], ["Sc", "4i", 0.3327, 0, 0.1905], ["Sc", "4i", 0.3543, 0, 0.6459], ["Mn", "2c", 0, 0, 0.5]], "relaxed_in": "r²SCAN", "starting_structure": "a calculated one from the Alexandria database"}, "ground_state": {"method": "r²SCAN", "program": "dft", "energy_above_hull_meV_per_atom": 58}, "notes_on_the_results": {"notes": ["By their coarse meshes of k-points, the list's energies can be several meV off.", "Spins are parallel out to 3.49 Å, and opposed in all of the Mn–Mn pairs at 5.89 Å and in none at 6.98 Å.", "This is the lowest state found from ten collinear starts. The list's distances and energies, per Mn, are from rougher runs with fewer k-points, on the structure relaxed from parallel spins. With the two compared states relaxed and with the full k-points, this state lies 82 meV per Mn below parallel spins. The list leaves out further states, from +36 up."]}}